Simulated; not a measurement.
{"formula": "MgCdZn2Se4", "space_group": "I-42m", "property": "point defect", "of": {"defect": "In on Cd's site"}, "method": {"name": "r²SCAN+rVV10 supercell at one k-point, searched from several starting structures in PBEsol, corrected for its size, and set against HSE06's band edges", "program": "VASP 6.6.1, with our DFT code for the band edges and the permittivity, and pydefect 0.10.1 for the correction"}, "notes": ["Charges from +1 to −1 were calculated, in a supercell of 48 atoms whose images lie 10.9 Å apart. There, at one mean-value k-point, away from Γ, VASP relaxed twelve defect structures with PBEsol, and then, with r²SCAN+rVV10, the best at each charge that the defect held. A relaxation stops, often at its first step in the second functional, once it is predicted to gain under 4 meV more in the first or 8 meV in the second, and that gain is counted. One that runs out of steps may have up to 50 meV left. The size correction (after Kumagai and Oba) uses a static permittivity of 8.7 to 8.8 by axis.", "The remaining notes are on the crystal's structure and ground state.", "The gap in r²SCAN+rVV10 is typically 20 to 30% too narrow, by our tests."], "caution": "Some of these results are doubtful; see the notes after them.", "structure": {"cell": {"a": 5.795, "c": 11.774}, "sites": [["Mg", "2a", 0, 0, 0], ["Cd", "2b", 0, 0, 0.5], ["Zn", "4d", 0, 0.5, 0.25], ["Se", "8i", 0.2438, 0.2438, 0.1343]], "relaxed_in": "r²SCAN+rVV10", "starting_structure": "a calculated one from the Alexandria database"}, "values": {"host_band_gap_eV": 2.43, "stable_charges": [1, 0], "further_charges_may_be_stable": true, "transition_levels": [{"charges": "+1/0", "above_valence_band_eV": null, "below_conduction_band_eV": null}], "formation_energy_with_fermi_level_at_valence_band_top_eV": {"+1": -1.37, "0": null, "-1": 3.8}, "formation_energy_with_fermi_level_in_mid_gap_eV": -0.15, "growth_for_these_energies": {"favours_the_defect": "most", "chemical_potentials_from_elements_at_0_K_eV": {"In": -0.38, "Cd": -0.53}, "in_equilibrium_with": ["the phases into which the crystal would decompose, in its place", "solid CdSe from the Materials Project", "solid InSe from the Materials Project"]}, "unpaired_electrons": {"+1": 0, "0": 1}}, "ground_state": {"method": "r²SCAN+rVV10", "program": "our DFT code", "energy_above_hull_meV_per_atom": 22, "magnetic_order": "none"}, "notes_on_the_results": {"notes": ["Aligned by the mean electrostatic potential, HSE06's valence-band top lies 0.32 eV below r²SCAN+rVV10's, and its conduction-band bottom 0.21 eV above r²SCAN+rVV10's, whose gap is 1.90 eV with the supercell's settings. Unless it is said below, a deep level stays put while those edges move, so its depth changes by that edge's shift.", "It isn't known whether the defect can turn negative.", "At a charge of +1, it has 4 Se at 2.58 Å, where Cd had 4 Se at 2.63 Å. At a charge of 0 the defect has the localised electron. 36% of its orbital is on one In, with 50% in all on four Se nearby. The In's 4 bonds to Se, of 2.58 Å, lengthen by 0.18 Å.", "At a charge of −1 it or the atoms near it can rearrange, but the best such structure that was found misses being stable by 0.38 eV where it comes nearest: it has 4 Se at 2.77 to 3.23 Å and 1 Mg at 3.00 Å, where Cd had 4 Se at 2.63 Å, and lies 1.1 Å off the site.", "These energies put the crystal 22 meV per atom above its competing phases of other formulas, which is within the functional's error, so it is taken as level with them, which narrows the chemical potentials' range or fixes them.", "These further numbers aren't settled. The distortion that traps the electron costs 0.58 eV, so that its light would peak at 1.78 eV.", "At a charge of 0 the electron is loosely trapped. In our tests such ones came out up to 1.1 eV deeper than in HSE06, so that charge's energy and levels aren't settled.", "These numbers aren't settled, and are only for information. With the Fermi level at the valence-band top, the formation energy came out at 0.98 eV at a charge of 0. A localised carrier's energy is from an orbital of the distorted cell without it, and moves with its band edge from r²SCAN to HSE06. Counted from the valence-band top, the runs put the level (+1/0) at 2.35 eV.", "With the Fermi level less than 1.37 eV above the valence-band top its energy is below zero, so it would form until it had pushed the Fermi level back.", "Only the nearest neighbours are listed, so longer bonds may be left out. HSE06 often makes so wide a gap too narrow, by a few tenths of an eV or, in the widest, by over 2 eV, so levels may lie further from one edge or both than is given, and one just inside the true gap may be missed. The edges' error also passes into the formation energies of charged states, and of those with a shallow or localised carrier."], "on_the_method": {"known_error": "Twenty donors' levels were 0.15 eV from measured ones on average, but the seven deeper than 0.1 eV were 0.4 off and the worst 1.4; formation energies were 0.5 eV off for Schottky and Frenkel pairs, nearly all in halides, and a like calculation of neutral oxygen vacancies was 0.8 eV off."}}, "run_times": {"this_property": ["Our DFT code, r²SCAN single point, 2 runs (8 atoms): 9 s (75 k-points) and 13 s (200 k-points) on 4 vCPUs (AMD EPYC).", "Our DFT code, r²SCAN single point with band energies, 2 runs (8 atoms, 75 k-points): 9 s (bands at 3 k-points) and 21 s (bands at 49 k-points) on 4 vCPUs (AMD EPYC).", "Our DFT code, HSE06 single point with band energies (8 atoms, 75 k-points, bands at 1 k-point): 51 s on 16 vCPUs (AMD EPYC).", "Our DFT code, r²SCAN single point with band energies (8 atoms, 5×5×5 k-mesh, bands at 4 k-points): 11 s on 4 vCPUs (AMD EPYC).", "Our DFT code, r²SCAN DFPT Γ-point phonons, permittivity and Born charges with their ground state (8 atoms, 75 k-points, 6×6×6 k-mesh for the density and further k-points of its own for the field's response): 40 s on 16 vCPUs (AMD EPYC).", "pydefect, finite-size charge corrections, 15 runs: 2 to 4 s each on 4 vCPUs (AMD EPYC), summing to 41 s.", "Its runs, timed or not, include those on the perfect crystal, and any on an element, but not those behind its hull of competing phases."]}}